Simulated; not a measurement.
{"formula": "Sr2Pd12P7", "space_group": "P-3", "property": "Bader charges", "method": {"name": "r²SCAN, with Bader's analysis of the density", "program": "our DFT code", "known_error": "In our tests on over 100 crystals, our DFT code's and VASP's mean charges of an element differed by 0.01 e in the median, and by about 0.3 e at most, in perchlorates, where our DFT code's match a calculation with all the electrons."}, "notes": ["Sites are numbered by element in the order of the structure's list, and are given only where an element's atoms differ by 0.05 e or more.", "A Bader charge is not an oxidation state: in a salt it's usually smaller, and in an alloy it also counts how the atoms share the space.", "Our own script averages the atoms' charges, and gives any maximum of the density on a bond between two like atoms of a non-metal or metalloid to those atoms.", "Electrons between the atoms, as in an electride, count as an atom's unless the density has a maximum there."], "values": {"mean_charges_e": {"Sr": 1.39, "Pd": -0.08, "P": -0.25}, "charges_of_unlike_sites_e": {"Pd1": -0.16, "Pd2": -0.01, "P1": 0.15, "P2": -0.32}, "mean_basin_volumes_Å3": {"Sr": 16.6, "Pd": 16.3, "P": 15.5}}, "structure": {"cell": {"a": 9.765, "c": 4.082}, "sites": [["Sr", "2d", "1/3", "2/3", 0.2491], ["Pd", "6g", 0.0576, 0.4352, 0.7487], ["Pd", "6g", 0.1021, 0.2462, 0.2629], ["P", "1a", 0, 0, 0], ["P", "6g", 0.1119, 0.7036, 0.7473]], "relaxed_in": "r²SCAN", "starting_structure": "a calculated one from the Alexandria database"}, "ground_state": {"method": "r²SCAN", "program": "our DFT code", "energy_above_hull_meV_per_atom": 24, "magnetic_order": "none"}, "run_times": {"this_property": ["Our DFT code, r²SCAN single point with Bader charges (21 atoms, 300 k-points): 32 s on 16 vCPUs (AMD EPYC)."]}}